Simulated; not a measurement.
{"formula": "Y4ZnIn", "space_group": "P4/mmm", "property": "Bader charges", "method": {"name": "r²SCAN, with Bader's analysis of the density", "program": "our DFT code", "known_error": "In our tests on over 100 crystals, our DFT code's and VASP's mean charges of an element differed by 0.01 e in the median, and by about 0.3 e at most, in perchlorates, where our DFT code's match a calculation with all the electrons."}, "notes": ["A Bader charge is not an oxidation state: in a salt it's usually smaller, and in an alloy it also counts how the atoms share the space.", "Our own script averages the atoms' charges, and gives any maximum of the density on a bond between two like atoms of a non-metal or metalloid to those atoms.", "Electrons between the atoms, as in an electride, count as an atom's unless the density has a maximum there.", "The remaining notes are on the crystal's structure and ground state.", "r²SCAN can give a metal moments that are too large, or that the real one lacks, and can choose the wrong order."], "caution": "Some of these results are doubtful; see the notes after them.", "structure": {"cell": {"a": 3.666, "c": 12.418}, "sites": [["Y", "2g", 0, 0, 0.3412], ["Y", "2h", 0.5, 0.5, 0.1399], ["Zn", "1a", 0, 0, 0], ["In", "1d", 0.5, 0.5, 0.5]], "relaxed_in": "r²SCAN", "starting_structure": "a calculated one from the Alexandria database"}, "values": {"mean_charges_e": {"Y": null, "Zn": -1.68, "In": -1.67}, "mean_basin_volumes_Å3": {"Y": 23.2, "Zn": 31.2, "In": 37.4}, "electrons_outside_the_atoms_per_formula_unit": null}, "ground_state": {"method": "r²SCAN", "program": "our DFT code", "energy_above_hull_meV_per_atom": 53, "magnetic_order": "antiferromagnetic"}, "notes_on_the_results": {"notes": ["The density has maxima away from the nuclei, whose 0.55 electrons per formula unit belong to no atom.", "Some are so faint that a small change of the density could remove them. Y has +0.98 e with them and about +0.84 without, so its charge is not settled.", "The basins leave out 3% of the cell, where the density is under 0.001 electrons per bohr³ or belongs to no atom."]}, "run_times": {"this_property": ["Our DFT code, r²SCAN single point with Bader charges (6 atoms, 512 k-points, spin-polarised): 97 s on 4 vCPUs (AMD EPYC)."]}}